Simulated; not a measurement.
{"formula": "K4VCl6", "space_group": "P4/mnc", "property": "band gap", "method": {"name": "HSE06, without phonons or spin–orbit coupling", "program": "dft", "known_error": "In our tests on 44 magnetic insulators of 3d metals, HSE06 missed the measured gap, mostly an edge of absorption, by 0.7 eV on average, and was usually too wide."}, "notes": ["Excitations within a partly filled d shell can absorb light far below this gap.", "The remaining notes are on the crystal's structure and ground state.", "r²SCAN+U+rVV10 can choose the wrong magnetic order, or give one to a crystal that really has none."], "caution": "The crystal's structure or ground state is in some doubt; see the notes after the results.", "values": {"band_gap_eV": 4.32, "gap_type": "direct", "valence_top_at": "Γ", "conduction_bottom_at": "Γ", "least_direct_gap_eV": 4.32, "sizes_of_the_largest_moments_within_atomic_spheres_μB": {"V": 2.49}}, "structure": {"cell": {"a": 8.233, "c": 8.712}, "sites": [["K", "8g", 0.1627, 0.6627, 0.25], ["V", "2a", 0, 0, 0], ["Cl", "4e", 0, 0, 0.2845], ["Cl", "8h", 0.1021, 0.2944, 0]], "relaxed_in": "r²SCAN+U+rVV10 (U = 1 eV on V)", "starting_structure": "a calculated one from the Alexandria database"}, "ground_state": {"method": "r²SCAN+U+rVV10", "program": "dft", "energy_above_hull_meV_per_atom": 26, "band_gap_eV": 3.39, "magnetic_order": "antiferromagnetic", "kind_of_order_is_decided_in_this_method": false}, "notes_on_the_results": {"notes": ["The valence bands are as high at X, to within 0.01 eV.", "The remaining notes are on the crystal's structure and ground state.", "The crystal lies 26 meV per atom above another structure of this formula, one built by analogy with a form of K₄MnBr₆, in space group R-3c.", "The magnetic order is undecided, since the lowest states are too close to rank with confidence. The spins lie 7.3 Å or more apart and hardly couple, so they would be paramagnetic at all but the lowest temperatures.", "The gap depends on the order: in r²SCAN+U+rVV10 and on the same k-points, another state, with a net moment of 3.0 μB per formula unit, has a gap that is 0.07 eV narrower."]}, "run_times": {"this_property": ["HSE06 single point with band energies (22 atoms, 3×3×3 k-mesh, bands at 5 k-points, spin-polarised): 58 s on 16 vCPUs (Intel Xeon)."]}}